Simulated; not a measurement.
{"formula": "C14H12N4PbS2", "space_group": "Pc", "property": "effective masses", "method": {"name": "r²SCAN+rVV10 without spin–orbit coupling or phonons, as the bare bands' conductivity masses, averaged over each edge's carriers at 300 K", "program": "The DFT code and BoltzTraP2 26.3.1"}, "notes": ["A carrier's mass is the harmonic mean over directions.", "The distance to the next band is the least at one k-point, among the states within 0.1 eV of the edge.", "Spin–orbit coupling on its heavy atoms can change the masses markedly.", "Coordinates of k are in the reciprocal axes of the conventional cell.", "The remaining notes are on the crystal's structure and ground state.", "The gap in r²SCAN+rVV10 is typically 20 to 30% too narrow, by our tests."], "caution": "Some of these results are doubtful; see the notes after them.", "values": {"electron_mass_mₑ": 5.0, "electron_masses_by_direction_mₑ": {"along c": 2.1, "along b": 9.6, "normal to the bc plane": 32}, "electron_density_of_states_mass_mₑ": 5.1, "effective_density_of_conduction_states_at_300_K_per_cm3": 2.9e+20, "conduction_bottom_at": "Γ", "distance_to_the_next_conduction_band_eV": 0.0, "hole_mass_mₑ": 5.3, "hole_masses_by_direction_mₑ": {"along b": 2.2, "at 12° from the normal to the ab plane": 15, "at 12° from a": 23}, "hole_density_of_states_mass_mₑ": 4.9, "effective_density_of_valence_states_at_300_K_per_cm3": 2.7e+20, "valence_top_at": "zone-boundary point k = (0.5, 0.5, 0)", "distance_to_the_next_valence_band_eV": 0.0}, "structure": {"cell": {"a": 11.221, "b": 5.608, "c": 14.122, "beta": 118.69}, "sites": [["Pb", "2a", 0.0051, 0.0929, 0.0067], ["C", "2a", 0.1537, 0.4352, 0.7065], ["C", "2a", 0.1479, 0.4552, 0.4426], ["C", "2a", 0.2519, 0.2956, 0.787], ["C", "2a", 0.313, 0.2977, 0.2152], ["C", "2a", 0.3873, 0.3678, 0.8361], ["C", "2a", 0.4176, 0.4244, 0.2974], ["C", "2a", 0.4933, 0.2362, 0.9318], ["C", "2a", 0.4833, 0.303, 0.0341], ["C", "2a", 0.5821, -0.0185, 0.1781], ["C", "2a", 0.5963, 0.195, 0.1337], ["C", "2a", 0.692, 0.1099, 0.7695], ["C", "2a", 0.7232, 0.3051, 0.1844], ["C", "2a", 0.8199, 0.4075, 0.5075], ["C", "2a", 0.828, 0.201, 0.2748], ["N", "2a", 0.0869, 0.3638, 0.9212], ["N", "2a", 0.1826, 0.3637, 0.1709], ["N", "2a", 0.8134, 0.0029, 0.8174], ["N", "2a", 0.8556, 0.4171, 0.9824], ["H", "2a", 0.0473, 0.3865, 0.6705], ["H", "2a", 0.2218, 0.1364, 0.8138], ["H", "2a", 0.3337, 0.1341, 0.1844], ["H", "2a", 0.3845, 0.2463, 0.0237], ["H", "2a", 0.4796, 0.0435, 0.9191], ["H", "2a", 0.5212, 0.3588, 0.3325], ["H", "2a", 0.4862, 0.1142, 0.6417], ["H", "2a", 0.4875, 0.4973, 0.0418], ["H", "2a", 0.5948, 0.2801, 0.9445], ["H", "2a", 0.6841, 0.2739, 0.8068], ["H", "2a", 0.7403, 0.4724, 0.1543], ["H", "2a", 0.9269, 0.2855, 0.3155], ["S", "2a", 0.2266, 0.2026, 0.4653], ["S", "2a", 0.7708, 0.1665, 0.5415]], "relaxed_in": "r²SCAN+rVV10", "starting_structure": "a measured one from the Crystallography Open Database"}, "ground_state": {"method": "r²SCAN+rVV10", "program": "dft", "energy_above_hull_meV_per_atom": 222, "magnetic_order": "none"}, "notes_on_the_results": {"notes": ["A check of the slopes at some points suggests that the interpolation makes the electrons about 8% too heavy.", "The remaining notes are on the crystal's structure and ground state.", "Its volume ends 6% smaller than in the measured structure from which it began. The calculation leaves out thermal and zero-point expansion."], "on_the_method": {"known_error": "We have no test on bands as narrow as its electrons' and holes', whose masses depend strongly on the functional, and whose real carriers often hop as small polarons."}}, "run_times": {"this_property": ["r²SCAN+rVV10 single point with band energies, 6 runs (66 atoms, 12 k-points): from 30 s (bands at 25 k-points) to 3.4 min (bands at 320 k-points) on 16 vCPUs (AMD EPYC), summing to 11 min.", "BoltzTraP2, band interpolation and Boltzmann transport (66 atoms, 10 bands, 341 irreducible k-points): 10 s on 4 vCPUs (AMD EPYC).", "Together these used 2.9 vCPU-hours."]}}